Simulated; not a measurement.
{"material": "amorphous Ti₇₀Si₃₀ oxide", "family": "optical oxide films and glasses", "design": {"base": "Ti", "second": "Si", "second_percent": 30, "third": null, "third_percent": 0, "fourth": null, "fourth_percent": 0}, "nominal_atomic_percent": {"O": 66.67, "Si": 10.0, "Ti": 23.33}, "method": "One cell of this glass, which learned potentials quenched from the melt and DFT then relaxed. One cell's values scatter about the glass's. Springs kept the hot anions from pairing. So fast a quench leaves more disorder than a real glass has, and the composition may really crystallise or unmix. VASP then calculated the cells in r²SCAN+rVV10 at one k-point, without spin. A cell counts as relaxed if no force is over 0.15 eV/Å. A learned potential proposes how the ions follow a strain or a field, and directions in which it slides are pinned. That can leave one cell's modulus a fifth too high. The moduli are Voigt's averages, an upper bound. Neighbours are counted within 1.32 times the cation's usual distance to its three nearest anions, and their means are over the cations. The mean bond length averages each kind of bond's median. The formation energy is from the elements' crystals and molecules, whose runs had their own cutoff and k-meshes, with no correction. The electrons' responses are plain r²SCAN's. The spectrum is of independent electrons on a finer mesh, with the empty bands raised by HSE06's shift. Tauc's line is fitted where α is 30,000 to 200,000 per cm, and no gap is given where it ends well below the cells' lowest transitions. The index is at 633 nm, from ε∞ in a finite field, with that spectrum's dispersion.", "check_against_measurements": {"summary": "Against measurements on dense films and bulk glasses of oxides and oxynitrides, this method's mean error, and its root-mean-square error in a change, were: density 1% low and 5% (45 cases); Young's modulus 18% low and 21% (29 cases); index 1% high and 3% (34 cases); dielectric constant κ 3% low and 37% (76 cases); Tauc gap 13% low and 23% (31 cases, and 1 with no value). Over amorphous materials of all sorts, they were 1% high and 2% for 50 bond lengths, and 1% high and 13% for 53 coordination numbers. No formation energy or thermal conductivity was compared.", "properties": {"density": {"bar": "met", "least_change_taken_as_resolved": "12%"}, "Young's modulus": {"bar": "missed, with an error in a change of 21% (23% among films), against a bar of 11% and 64% for predicting no change", "least_change_taken_as_resolved": "26%"}, "refractive index": {"bar": "missed, with an error in a change of 4.1% among films, against a bar of 3.5% and 19% for predicting no change", "least_change_taken_as_resolved": "7%"}, "dielectric constant κ": {"bar": "missed, with an error in a change of 37% (45% among films), against a bar of 15% and 90% for predicting no change", "least_change_taken_as_resolved": "57%"}, "Tauc gap": {"bar": "missed, with an error in a change of 23%, against a bar of 9% and 39% for predicting no change", "least_change_taken_as_resolved": "26%"}, "mean bond length": {"bar": "missed, with an error in a change of 2.7% among films, against a bar of 2% and 22% for predicting no change", "least_change_taken_as_resolved": "4%"}, "mean coordination number": {"bar": "missed, with an error in a change of 13% (15% among films), against a bar of 10% and 69% for predicting no change", "least_change_taken_as_resolved": "17%"}}}, "atoms_in_the_cell": {"O": 68, "Si": 10, "Ti": 24}, "density_g_per_cm3": 3.403, "youngs_modulus_gpa": 98.087, "mean_coordination": 5.029, "mean_bond_length_angstrom": 1.862, "formation_energy_ev_per_atom": -3.158, "bulk_modulus_gpa": 68.46, "shear_modulus_gpa": 38.886, "failures": [], "structure_from_the_learned_potential": {"cubic_cell_side_angstrom": 10.694, "positions_angstrom": {"O": [[1.642, 4.041, 3.926], [6.532, 5.512, 5.636], [4.802, 3.744, 7.317], [6.839, 0.063, 5.123], [8.278, 7.592, 1.489], [2.979, 7.138, 4.003], [0.095, 6.679, 2.454], [7.769, 4.338, 8.791], [3.832, 10.186, 5.284], [8.395, 2.858, 3.904], [8.338, 1.745, 8.746], [2.823, 8.208, 1.087], [6.938, 10.428, 7.789], [4.517, 5.108, 9.642], [3.866, 5.772, 1.573], [1.26, 9.549, 2.888], [6.579, 5.671, 0.521], [10.553, 7.442, 5.119], [5.865, 2.508, 9.132], [8.786, 8.633, 6.483], [8.712, 9.658, 3.471], [1.481, 10.665, 5.026], [5.434, 8.277, 1.294], [4.0, 4.668, 4.87], [6.16, 8.313, 5.312], [7.184, 0.924, 2.402], [2.501, 10.219, 7.79], [9.678, 10.112, 0.832], [1.262, 9.432, 9.726], [0.29, 1.396, 10.064], [2.537, 8.112, 6.198], [3.926, 9.193, 3.058], [8.734, 6.923, 9.773], [5.879, 2.414, 4.556], [6.632, 3.531, 2.026], [4.339, 6.288, 7.158], [7.451, 9.114, 10.146], [3.038, 2.301, 5.258], [8.03, 7.227, 4.272], [4.868, 9.022, 7.542], [4.311, 3.164, 0.374], [9.447, 10.058, 8.662], [4.602, 0.844, 1.778], [4.528, 1.012, 7.027], [5.701, 7.392, 9.317], [2.127, 1.424, 2.844], [3.968, 3.123, 2.758], [1.476, 3.158, 0.906], [10.013, 4.881, 4.702], [2.411, 0.03, 0.735], [9.962, 4.904, 0.009], [1.424, 1.559, 7.69], [2.465, 3.808, 8.289], [9.16, 2.654, 1.358], [10.305, 0.987, 3.246], [3.081, 1.716, 9.81], [3.019, 7.3, 9.06], [4.759, 10.058, 10.14], [9.453, 6.087, 7.239], [7.164, 2.888, 6.692], [10.582, 3.685, 8.791], [1.589, 5.555, 6.085], [0.013, 7.814, 0.253], [8.89, 0.871, 6.366], [0.495, 3.298, 6.296], [5.603, 6.554, 3.414], [0.343, 7.979, 7.751], [8.746, 5.134, 2.431]], "Si": [[8.291, 3.583, 2.412], [1.076, 3.16, 7.8], [4.408, 6.502, 8.778], [9.979, 7.514, 6.637], [1.08, 0.404, 3.491], [8.466, 0.374, 7.873], [7.22, 2.868, 8.384], [0.752, 4.442, 5.222], [3.139, 3.459, 4.121], [6.513, 6.82, 4.709]], "Ti": [[5.564, 3.95, 5.831], [2.023, 8.508, 8.13], [9.316, 8.945, 10.095], [2.633, 9.027, 4.41], [2.814, 0.846, 6.324], [1.302, 9.029, 0.95], [4.127, 9.857, 1.149], [9.702, 6.403, 3.836], [1.742, 0.543, 9.344], [2.924, 2.002, 1.214], [10.595, 3.019, 0.083], [9.246, 5.329, 8.894], [7.715, 1.815, 5.247], [5.371, 10.265, 6.342], [5.117, 4.696, 0.945], [5.766, 1.988, 2.725], [4.207, 7.302, 2.517], [3.127, 6.377, 5.782], [7.892, 9.14, 4.982], [4.101, 3.241, 9.087], [6.848, 7.444, 0.396], [9.636, 6.415, 1.019], [5.89, 9.302, 9.001], [8.948, 0.297, 2.259]]}}, "structure_relaxed_by_dft": {"cubic_cell_side_angstrom": 10.71, "positions_angstrom": {"O": [[1.629, 4.046, 3.936], [6.628, 5.591, 5.691], [4.864, 3.707, 7.307], [6.656, 0.143, 5.087], [8.301, 7.696, 1.416], [2.875, 7.136, 3.958], [0.058, 6.799, 2.464], [7.845, 4.269, 8.773], [3.781, 10.196, 5.309], [8.389, 2.951, 3.903], [8.405, 1.668, 8.571], [2.835, 8.157, 1.11], [6.897, 10.34, 7.777], [4.588, 5.043, 9.592], [4.025, 5.729, 1.611], [1.225, 9.567, 2.867], [6.677, 5.673, 0.482], [10.605, 7.492, 5.162], [5.943, 2.445, 9.092], [8.81, 8.563, 6.622], [8.695, 9.778, 3.594], [1.443, 10.677, 5.013], [5.43, 8.267, 1.342], [4.02, 4.657, 4.848], [6.274, 8.44, 5.536], [7.2, 1.027, 2.558], [2.407, 10.245, 7.742], [9.568, 10.175, 0.856], [1.431, 9.4, 9.753], [0.295, 1.371, 10.123], [2.58, 8.101, 6.178], [3.89, 9.2, 3.09], [8.747, 6.91, 9.773], [5.866, 2.53, 4.519], [6.643, 3.567, 1.979], [4.4, 6.252, 7.1], [7.376, 9.093, 10.13], [2.999, 2.298, 5.266], [8.065, 7.367, 4.314], [4.708, 9.037, 7.592], [4.38, 3.1, 0.364], [9.439, 10.015, 8.713], [4.647, 0.82, 1.764], [4.472, 1.016, 7.064], [5.688, 7.356, 9.307], [2.123, 1.417, 2.83], [3.931, 3.077, 2.762], [1.532, 3.17, 0.867], [10.026, 4.952, 4.696], [2.43, 0.011, 0.776], [10.028, 4.941, 0.027], [1.383, 1.567, 7.715], [2.532, 3.777, 8.275], [9.18, 2.719, 1.353], [10.317, 1.038, 3.239], [3.107, 1.661, 9.797], [3.026, 7.188, 9.035], [4.706, 10.012, 10.168], [9.594, 6.042, 7.283], [7.217, 2.865, 6.62], [10.658, 3.69, 8.856], [1.614, 5.57, 6.074], [10.69, 7.89, 0.233], [8.766, 0.518, 6.209], [0.477, 3.345, 6.33], [5.536, 6.765, 3.651], [0.429, 7.98, 7.777], [8.742, 5.21, 2.414]], "Si": [[8.297, 3.649, 2.393], [1.105, 3.18, 7.819], [4.429, 6.439, 8.725], [10.048, 7.504, 6.698], [1.063, 0.407, 3.473], [8.452, 0.227, 7.814], [7.289, 2.818, 8.309], [0.734, 4.471, 5.228], [3.123, 3.445, 4.13], [6.584, 6.973, 4.857]], "Ti": [[5.612, 4.049, 5.831], [2.105, 8.492, 8.132], [9.234, 8.954, 10.185], [2.588, 9.033, 4.419], [2.758, 0.846, 6.335], [1.334, 9.008, 0.945], [4.131, 9.851, 1.179], [9.705, 6.508, 3.876], [1.735, 0.518, 9.349], [2.929, 1.981, 1.204], [10.642, 3.021, 0.089], [9.29, 5.324, 8.935], [7.618, 1.815, 5.123], [5.301, 10.274, 6.364], [5.187, 4.699, 0.788], [5.715, 2.063, 2.683], [4.191, 7.292, 2.564], [3.149, 6.374, 5.727], [7.973, 9.375, 5.192], [4.164, 3.138, 9.064], [6.821, 7.461, 0.4], [9.652, 6.446, 1.027], [5.808, 9.259, 8.995], [8.925, 0.334, 2.313]]}}, "run_times": ["melt and quench on the learned potential PET-MAD-S 1.6 (with VASP's single points, to correct its pressure), 6 runs (99 to 102 atoms): 4,662 to 12,256 s each on 4 vCPUs (AMD EPYC, Intel Xeon).", "r²SCAN+rVV10 relaxation in VASP, 6 runs (99 to 102 atoms): 887 to 6,123 s each on 16 vCPUs (AMD EPYC, Intel Xeon).", "r²SCAN response to a field in VASP, 3 runs (99 to 102 atoms): 1,934 to 2,426 s each on 16 vCPUs (AMD EPYC).", "r²SCAN+rVV10 force constants in VASP, 3 runs (99 to 102 atoms): 793 to 895 s each on 16 vCPUs (AMD EPYC).", "r²SCAN+rVV10 elastic constants in VASP, 5 runs (99 to 102 atoms): 1,428 to 3,870 s each on 16 vCPUs (AMD EPYC).", "HSE06 levels in VASP, 3 runs (99 to 102 atoms): 264 to 302 s each on 16 vCPUs (AMD EPYC).", "r²SCAN optical spectrum in VASP, 3 runs (99 to 102 atoms): 845 to 1,176 s each on 16 vCPUs (AMD EPYC)."]}